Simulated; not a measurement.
{"formula": "BaTi5O11", "space_group": "P2_1/c", "property": "point defect", "of": {"defect": "interstitial Ti"}, "method": {"name": "r²SCAN supercell at one k-point, searched from several starting structures in PBEsol, relaxed in VASP, given its energies by single points in our DFT code, corrected for its size, and set against HSE06's band edges, with VASP's changes of energy in a larger supercell of 272 atoms", "program": "VASP 6.6.1 for the supercells' structures, with our DFT code for their energies, our DFT code for the band edges and the permittivity, and pydefect 0.10.1 for the correction", "known_error": "This sort of defect wasn't checked systematically, but donors' levels deeper than 0.1 eV were 0.4 eV from measured ones on average, and anion vacancies' 0.6 eV; formation energies were 0.5 eV off for Schottky and Frenkel pairs, nearly all in halides, and a like calculation of neutral oxygen vacancies was 0.8 eV off; those tests had no larger supercell. All those tests but the oxygen vacancies' had VASP's energies for the supercells, and not our DFT code's. The cells weren't relaxed again in our DFT code, which would usually change the energies only slightly. A capture's relaxation and emission peak are more sensitive to that."}, "notes": ["Charges from +4 to 0 were calculated, in a supercell of 136 atoms whose images lie 9.9 Å apart. There, at one mean-value k-point, away from Γ, VASP relaxed 101 defect structures with PBEsol, and then, with r²SCAN, the best at each charge that the defect held. A relaxation stops, often at its first step in the second functional, once it is predicted to gain under 4 meV more in the first or 8 meV in the second, and that gain is counted. One that runs out of steps may have up to 50 meV left. The size correction (after Kumagai and Oba) uses a static permittivity of 41 to 60 by axis.", "Each charge's spin was chosen at a k-point that splits degenerate levels, and in PBEsol unless another came close there, so a higher one may be the true one. Only its likeliest places were calculated, so a lower one may have been missed. Only the nearest neighbours are listed, so longer bonds may be left out. In such a compound of Ti, HSE06's gap may be too wide as well as too narrow, and the levels' depths err with it. The edges' error also passes into the formation energies of charged states, and of those with a shallow or localised carrier.", "The remaining notes are on the crystal's structure and ground state.", "In a wide-gap oxide of Ti, V, Nb, Ta, Mo or W, the gap in r²SCAN is typically 0 to 15% below the measured edge of absorption, by our tests."], "caution": "Some of these results are doubtful; see the notes after them.", "structure": {"cell": {"a": 7.545, "b": 14.091, "c": 9.939, "beta": 130.28}, "sites": [["Ba", "4e", 0.0344, 0.0823, 0.2346], ["Ti", "4e", 0.0239, 0.661, 0.6559], ["Ti", "4e", 0.2395, 0.1758, 0.6894], ["Ti", "4e", 0.295, 0.6611, 0.0512], ["Ti", "4e", 0.4764, 0.5095, 0.7314], ["Ti", "4e", 0.4906, 0.1743, 0.07], ["O", "4e", 0.0195, 0.6037, 0.84], ["O", "4e", 0.0123, 0.7477, 0.0063], ["O", "4e", 0.2114, 0.5716, 0.6713], ["O", "4e", 0.2346, 0.2394, 0.8709], ["O", "4e", 0.2474, 0.0871, 0.0254], ["O", "4e", 0.2666, 0.7412, 0.8749], ["O", "4e", 0.2809, 0.0833, 0.5835], ["O", "4e", 0.2991, 0.5909, 0.2281], ["O", "4e", 0.4799, 0.2412, 0.2428], ["O", "4e", 0.4988, 0.0979, 0.9119], ["O", "4e", 0.5063, 0.5745, 0.1065]], "relaxed_in": "r²SCAN", "starting_structure": "a measured one from the Crystallography Open Database"}, "values": {"host_band_gap_eV": 4.29, "stable_charges": null, "transition_levels": [{"charges": "+4/+3", "above_valence_band_eV": null, "below_conduction_band_eV": null}, {"charges": "+3/+1", "above_valence_band_eV": null, "below_conduction_band_eV": null}, {"charges": "+1/0", "above_valence_band_eV": null, "below_conduction_band_eV": null}], "formation_energy_with_fermi_level_at_valence_band_top_eV": {"+4": -14.02, "+3": -10.59, "+2": -6.82, "+1": null, "0": 0.73}, "formation_energy_with_fermi_level_in_mid_gap_eV": -5.45, "growth_for_these_energies": {"favours_the_defect": "most", "chemical_potentials_from_elements_at_0_K_eV": {"Ti": -2.45}, "in_equilibrium_with": ["solid TiO₂ from the Materials Project", "solid Ba₂Ti₉O₂₀ from the Materials Project", "solid Ba₃Ti₂₀O₄₀ from the Materials Project"]}, "opposite_growth": {"chemical_potentials_from_elements_at_0_K_eV": {"Ti": -7.78}, "in_equilibrium_with": ["O₂ gas at 1000 K and 1 bar", "solid TiO₂ from the Materials Project"], "adds_to_formation_energy_eV": 5.32}, "unpaired_electrons": {"+4": 0, "+3": 1, "+1": null, "0": 0}, "capture_of_a_carrier": {"charge_before": 3, "captures": "hole", "zero_phonon_line_eV": 3.43, "relaxation_energy_eV": 0.79, "mean_phonon_energy_meV": 79, "huang_rhys_factor": null, "classical_barrier_to_nonradiative_capture_eV": null, "emission_peak_if_radiative_eV": 2.64, "emission_width_at_300_K_eV": 0.62}}, "ground_state": {"method": "r²SCAN", "program": "our DFT code", "energy_above_hull_meV_per_atom": 1, "magnetic_order": "none"}, "notes_on_the_results": {"notes": ["Aligned by the mean electrostatic potential, HSE06's valence-band top lies 0.66 eV below r²SCAN's, and its conduction-band bottom 0.51 eV above r²SCAN's, whose gap is 3.12 eV with the supercell's settings. Unless it is said below, a deep level stays put while those edges move, so its depth changes by that edge's shift.", "The formation energies and levels are from single points in our DFT code with r²SCAN, at the same k-point, on the structures that VASP relaxed: the perfect cell's and the defect's at charges of +4, +3, +2, +1 and 0. The elements' energies are our DFT code's too, as the chemical potentials are. The structures, the spins, the orbitals that decide which states count, the changes in the larger supercell and the relaxation that follows a capture are VASP's. So are r²SCAN's own gap and band edges above, and the energy by which the perfect crystal traps a carrier, which therefore compares only roughly with the energies here.", "With r²SCAN, VASP also relaxed the states that are stable or nearly so in a larger supercell, of 272 atoms whose images lie 15.3 Å apart, and corrected them likewise. That changed their energies by −0.10 eV at +4, −0.04 eV at +3, −0.01 eV at +2, 0.00 eV at +1 and +0.03 eV at 0. The results include those changes, while the structures, the relaxation that follows a capture and any other state's energy are the first cell's. A still larger cell might move the formation energy by up to as much again, either way.", "A charge between +3 and +1 may be stable too.", "At a charge of +4, it has 6 O at 1.93 to 2.11 Å. At a charge of +3, with one unpaired electron and 68% of the atoms' spin on one Ti, it has 6 O at 1.95 to 2.12 Å. At a charge of +1, with one unpaired electron and 73% of the atoms' spin on three Ti, it has 6 O at 1.92 to 2.18 Å. At a charge of 0, it has 6 O at 1.94 to 2.19 Å.", "At a charge of +2 it or the atoms near it can rearrange, but the best such structure that was found misses being stable by 0.00 eV where it comes nearest: it has 6 O at 1.93 to 2.17 Å.", "These energies put the crystal 1 meV per atom above its competing phases of other formulas, which is within the functional's error, so it is taken as level with them, which narrows the chemical potentials' range or fixes them. From its element at 0 K, whatever else that would form, it costs 2.45 eV less.", "At a charge of +3 the defect can capture a hole from the valence-band top, which frees 3.43 eV. The atoms then move, by 1.2 amu^½ Å in mass-weighted distance, and give 0.79 eV to phonons, so the emission peaks at 2.64 eV. Of that relaxation, 0.30 eV is the correction for the cell's size, mostly for the ions' polarisation beyond it. The motion and its forces are only those within the cell. By the forces that set off that motion, the phonons' mean energy is 79 meV. That makes the band 0.59 eV wide at half its height in the cold, and 0.62 eV at 300 K. The classical barrier to capture and the Huang–Rhys factor are too sensitive to the small forces that were left on the initial structure to be given. Any error in HSE06's gap passes into these energies. Stiff modes rule the phonons' mean energy, so a Huang–Rhys factor made from it would be a lower bound. This isn't the light of a transition within Ti's own d or f shells, which wasn't calculated. The hole is taken from its band's edge, though by this method it first traps itself in this crystal, by 0.63 eV, which would lower the zero-phonon line by as much. In our tests in GaN, this method's emission peaks were 0.15 to 0.9 eV too low.", "Where Ti has a partly filled d or f shell, its levels are less sure, since r²SCAN misplaces such a shell. No run was made at a negative charge, since the search stops where PBEsol shows no level of the defect's own for more electrons, so such a state isn't ruled out.", "O₂ is taken as no richer than at 1000 K and 1 bar, and all else is at 0 K. With the Fermi level near enough to the valence-band top its energy is below zero, so it would form until it had pushed the Fermi level back.", "At some charges this defect may be lower with a carrier that traps itself beside it, since such a trap wasn't sought at every charge. So the values that this is likeliest to change aren't given, and the others are for the structures that were found."]}, "run_times": {"this_property": ["Our DFT code, r²SCAN single point, 7 runs: from 27 s (68 atoms, 12 k-points) to 5.3 min (137 atoms, 1 k-point, spin-polarised, charged cell) on 4 vCPUs (Intel Xeon), summing to 17 min.", "Our DFT code, HSE06 single point with band energies (68 atoms, 8 k-points, bands at 4 k-points): 9.8 min on 32 vCPUs (Intel Xeon).", "Our DFT code, r²SCAN single point with band energies (68 atoms, 24 k-points, bands at 4 k-points): 56 s on 4 vCPUs (AMD EPYC 9R45).", "Our DFT code, r²SCAN DFPT Γ-point phonons, permittivity and Born charges with their ground state (68 atoms, 12 k-points, further k-points of its own for the field's response): 8.8 min on 16 vCPUs (AMD EPYC).", "pydefect, finite-size charge corrections, 82 runs: 2 to 5 s each on 4 vCPUs, summing to 3.8 min.", "Its runs, timed or not, include those on the perfect crystal, and any on an element, but not those behind its hull of competing phases."]}}